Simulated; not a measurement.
{"formula": "Y2CuP2O", "space_group": "C2/m", "property": "relaxed structure and formation energy", "method": {"name": "r²SCAN", "program": "dft", "known_error": "On compounds other than oxides and halides in our tests, it missed measured formation enthalpies by 0.06 eV per atom and volumes by 1.6% on average. Its competing phases and elements may have used any of our builds. Put on one zero, their energies agreed within 0.13 meV per atom in nine of ten, but about one magnetic run in fifty ended in another state."}, "notes": ["The hull is built from a list of measured and predicted phases of these elements, in the same method. Most of those were relaxed by a learned potential and then loosely by DFT, which in a few left the potential's cell as it was.", "In our tests the cohesive energies of 22 transition metals missed by 0.4 eV per atom on average, and a compound carries its elements' errors in proportion.", "A label such as Y1 counts that element's sites, in the structure's order.", "Our list of phases has no other structure of this formula, so none was compared.", "r²SCAN puts Cu's and Ag's filled d levels too high, so such a compound's gap is typically 0.6 to 1.1 eV too narrow, and can close."], "caution": "Some of these results are doubtful; see the notes after them.", "values": {"formation_energy_eV_per_atom": -1.916, "energy_above_hull_meV_per_atom": 34, "cohesive_energy_eV_per_atom": 5.54, "band_gap_eV": 0.09, "gap_is_direct": false, "least_direct_gap_eV": 0.2, "density_g_per_cm3": 5.07, "volume_Å3_per_atom": 17.43, "magnetic_order": "none", "dimensions_of_bonding": 3, "is_polar": false, "nearest_neighbours_Å": {"Y–O": 2.22, "P–P": 2.24, "Cu–P": 2.29}, "neighbours": {"Y1": "3 O (2 at 2.23 and 1 at 2.35 Å) and 4 P (1 at 2.89, 1 at 3.05 and 2 at 3.10 Å) [1 more P at 3.69 Å]", "Y2": "1 O at 2.22 Å, 6 P (2 at 2.83, 2 at 2.88 and 2 at 2.99 Å) and 3 Cu (1 at 2.86 and 2 at 3.02 Å) [1 more P at 3.54 Å]", "Cu": "4 P (1 at 2.29, 2 at 2.38 and 1 at 2.56 Å), 3 Y (1 at 2.86 and 2 at 3.02 Å) and 2 Cu at 2.99 Å [CuP₄ tetrahedron, uneven bonds, angles 105 to 114°]", "P1": "3 Cu (2 at 2.38 and 1 at 2.56 Å) and 4 Y (2 at 2.83, 1 at 2.89 and 1 at 3.05 Å)", "P2": "1 P at 2.24 Å, 1 Cu at 2.29 Å (P–P–Cu 115°) and 6 Y (2 at 2.88, 2 at 2.99 and 2 at 3.10 Å)", "O": "4 Y (1 at 2.22, 2 at 2.23 and 1 at 2.35 Å)"}, "shortest_distances_of_other_pairs_Å": {"Y–Y": 3.57}, "lowest_mixture_of_other_formulas": [{"formula": "YCu2P2", "space_group": "P-3m1", "share_of_atoms": 0.37, "formation_energy_eV_per_atom": -0.837, "structure_is_from": "Alexandria"}, {"formula": "YP", "space_group": "Fm-3m", "share_of_atoms": 0.296, "formation_energy_eV_per_atom": -1.872, "structure_is_from": "the Materials Project"}, {"formula": "Y2O3", "space_group": "Ia-3", "share_of_atoms": 0.278, "formation_energy_eV_per_atom": -3.871, "structure_is_from": "the Materials Project"}, {"formula": "CuP2", "space_group": "P2_1/c", "share_of_atoms": 0.056, "formation_energy_eV_per_atom": -0.169, "structure_is_from": "the Materials Project"}], "energy_above_that_mixture_meV_per_atom": 34}, "structure": {"cell": {"a": 14.441, "b": 3.992, "c": 10.129, "beta": 134.25}, "sites": [["Y", "4i", 0.1234, 0, 0.4422], ["Y", "4i", 0.175, 0, 0.1419], ["Cu", "4i", 0.3578, 0, 0.1116], ["P", "4i", 0.1497, 0, 0.7684], ["P", "4i", 0.4725, 0, 0.8656], ["O", "4i", 0.2848, 0, 0.439]], "relaxed_in": "r²SCAN", "before_relaxation": {"source": "a guess, made by putting other elements into a known structure and scaling its cell", "space_group": "C2/m", "cell": {"a": 14.627, "b": 4.055, "c": 9.58, "beta": 130.77}, "sites": [["Y", "4i", 0.1324, 0, 0.4525], ["Y", "4i", 0.1733, 0, 0.1149], ["Cu", "4i", 0.4116, 0, 0.1986], ["P", "4i", 0.1473, 0, 0.7683], ["P", "4i", 0.4533, 0, 0.8581], ["O", "4i", 0.2774, 0, 0.4252]]}}, "notes_on_the_results": {"notes": ["DFT reaches this structure both by itself and after a learned potential has taken the relaxation's first steps. No distortion of lower symmetry was looked for, except any that an order of spins or orbitals brings, so the crystal may be unstable against one.", "With a gap as narrow as this crystal's, r²SCAN can put the wrong valley lowest, as it does in Ge.", "The crystal's relaxation moved far from the starting structure.", "Through its 4 P and 3 O, Y1 shares a face with 1 Y, edges with 8 Y and 2 Cu, and corners with 6 Y and 4 Cu. Through its 6 P and 1 O, Y2 shares faces with 4 Y, edges with 5 Y and 3 Cu, and corners with 6 Y and 4 Cu. Through its 4 P, Cu shares edges with 5 Y and 2 Cu, and corners with 8 Y and 2 Cu (Cu–P–Cu 114°).", "The formation energy is relative to hcp Y (ferromagnetic in r²SCAN, unlike the real metal; the moments lower that metal by about 40 meV per Y atom), fcc Cu, black P (measured enthalpies usually start from red P or else from white P, which lies higher) and O₂ molecules.", "No moments survive from a start with parallel spins.", "The band gap is indirect, from a point near k = (0.22, 0, 0.22) to a point near k = (0.37, 0, −0.51). At their nearest, the two edges' k-points lie 0.26 Å⁻¹ apart. The least direct gap lies at a point near k = (0.3, 0, 0.25). Here k is in the reciprocal axes of the conventional cell."]}, "run_times": {"relaxation_and_ground_state": ["The learned potential PET-MAD, first guess at the structure, which DFT may not use (12 atoms): 15 s on 4 vCPUs (Intel Xeon).", "r²SCAN single point, 7 runs (12 atoms): from 10 s (81 k-points, light settings) to 22 s (192 k-points) on 4 vCPUs (AMD EPYC), summing to 1.9 min.", "r²SCAN relaxation, 2 runs (12 atoms, 81 k-points): 11 s (8 steps) and 17 s (10 steps) on 16 vCPUs (AMD EPYC).", "r²SCAN relaxation (12 atoms, 48 k-points, 2 steps): 10 s on 4 vCPUs (AMD EPYC).", "r²SCAN single point with band energies (12 atoms, 120 k-points, bands at 184 k-points): 18 s on 16 vCPUs (AMD EPYC).", "r²SCAN single point with band energies, 2 runs (12 atoms, 120 k-points): 13 s (bands at 10 k-points) and 17 s (bands at 36 k-points) on 4 vCPUs (AMD EPYC).", "Together these used 24 vCPU-minutes."]}}